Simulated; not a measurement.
{"formula": "V2MoO8", "space_group": "C2/m", "property": "phonon spectrum", "method": {"name": "harmonic phonons by finite displacements in r²SCAN", "program": "Our DFT code for the forces and phonopy 4.13 for the interpolation, with our own scripts for the force constants and sums", "known_error": "In our tests of r²SCAN, 11 of 136 crystals with a measured structure had an imaginary mode, and in 7 crystals whose lowest mode was at 20i to 73i cm⁻¹, VASP's lay within 9 cm⁻¹ of it."}, "notes": ["The force constants are from frozen waves at 14 distinct wavevectors, on a superlattice that is at least 10 Å across.", "The zone's boundary is listed only where a wave doubles the cell.", "The dispersion's lines are in the reciprocal axes of the conventional cell, and run from Γ up to the wave that doubles the primitive cell. A point with * is interpolated, which is least sure for the lowest branches, and can make a real mode imaginary. Without the LO–TO splitting, its longitudinal modes may be too low at ζ = 0, and any interpolated point is less sure.", "A negative frequency is an imaginary one.", "Wavevectors q are in the reciprocal axes of the conventional cell.", "The remaining notes are on the crystal's structure and ground state.", "A real form can lie above another if it is made at high pressure or temperature. DFT can also misrank two forms, as r²SCAN puts rutile above anatase, and hcp Co above bcc."], "caution": "Some of these results are doubtful; see the notes after them.", "structure": {"cell": {"a": 19.188, "b": 3.71, "c": 3.857, "beta": 90.21}, "sites": [["V", "4i", 0.1896, 0, 0.0909], ["Mo", "2a", 0, 0, 0], ["O", "2b", 0, 0.5, 0], ["O", "2c", 0, 0, 0.5], ["O", "4i", 0.0987, 0, 0.0044], ["O", "4i", 0.189, 0, 0.5025], ["O", "4i", 0.2913, 0, 0.9935]], "relaxed_in": "r²SCAN", "starting_structure": "a calculated one from the Materials Project"}, "values": {"has_imaginary_modes": true, "most_imaginary_frequency_cm-1": -474, "most_imaginary_at": "Γ", "highest_frequency_cm-1": 1096, "optical_frequencies_at_gamma_cm-1": [-474, -301, -96, 76, 76, 93, 172, 174, 226, 232, 246, 247, 261, 286, 302, 331, 341, 368, 399, 416, 422, 481, 507, 524, 553, 613, 709, 933, 951, 967], "frequencies_at_zone_boundary_cm-1": {"q = (1, 0, 0)": [-474, -299, 51, 60, 61, 72, 75, 128, 168, 176, 185, 228, 235, 249, 254, 270, 310, 317, 348, 356, 391, 403, 423, 465, 482, 511, 552, 589, 613, 901, 906, 952, 965], "q = (1/2, 1/2, 0)": [-382, -63, 70, 130, 182, 189, 208, 210, 231, 256, 261, 283, 285, 294, 306, 339, 342, 358, 362, 385, 410, 422, 441, 477, 496, 499, 528, 539, 783, 788, 954, 954, 1029], "q = (0, 0, 1/2)": [-241, -115, 50, 74, 93, 123, 135, 157, 213, 233, 252, 276, 286, 289, 292, 301, 332, 337, 342, 354, 387, 409, 427, 433, 482, 495, 498, 596, 612, 677, 925, 1073, 1087], "q = (1, 0, 1/2)": [-238, 48, 80, 87, 145, 152, 178, 188, 190, 247, 252, 253, 274, 284, 293, 308, 331, 332, 351, 364, 380, 407, 420, 443, 447, 495, 497, 596, 646, 669, 924, 1072, 1087], "q = (1/2, 1/2, 1/2)": [-198, -86, -83, 62, 68, 99, 136, 187, 218, 243, 246, 271, 309, 322, 340, 349, 384, 386, 396, 418, 427, 433, 440, 446, 469, 472, 475, 508, 732, 738, 1026, 1064, 1064]}, "dispersion_cm-1": {"(ζ, 0, 0)": {"ζ = 0": [-474, -301, -96, 0, 0, 0, 76, 76, 93, 172, 174, 226, 231, 246, 247, 261, 286, 302, 331, 341, 368, 399, 416, 422, 481, 507, 524, 553, 613, 709, 933, 951, 967], "ζ = 1/2": [-473, -299, 31, 35, 71, 75, 79, 86, 167, 175, 217, 227, 232, 247, 249, 279, 306, 322, 340, 359, 390, 401, 417, 447, 483, 507, 552, 571, 613, 810, 927, 951, 966], "ζ = 1": [-474, -299, 51, 60, 61, 72, 75, 128, 168, 176, 185, 228, 235, 249, 254, 270, 310, 317, 348, 356, 391, 403, 423, 465, 482, 511, 552, 589, 613, 901, 906, 952, 965]}, "(0, ζ, 0)": {"ζ = 0": [-474, -301, -96, 0, 0, 0, 76, 76, 93, 172, 174, 226, 231, 246, 247, 261, 286, 302, 331, 341, 368, 399, 416, 422, 481, 507, 524, 553, 613, 709, 933, 951, 967], "ζ = 1/2": [-383, -63, 66, 132, 182, 196, 203, 215, 221, 259, 261, 283, 284, 294, 306, 339, 341, 358, 366, 383, 407, 424, 445, 474, 496, 500, 528, 539, 783, 788, 954, 954, 1029], "ζ = 1": [-474, -299, 51, 60, 61, 72, 75, 128, 168, 176, 185, 228, 235, 249, 254, 270, 310, 317, 348, 356, 391, 403, 423, 465, 482, 511, 552, 589, 613, 901, 906, 952, 965]}, "(0, 0, ζ)": {"ζ = 0": [-474, -301, -96, 0, 0, 0, 76, 76, 93, 172, 174, 226, 231, 246, 247, 261, 286, 302, 331, 341, 368, 399, 416, 422, 481, 507, 524, 553, 613, 709, 933, 951, 967], "ζ = 1/4*": [-269, -126, -41, -40, 58, 93, 108, 117, 147, 174, 197, 233, 239, 259, 260, 269, 285, 320, 337, 362, 377, 395, 412, 427, 500, 507, 533, 548, 606, 689, 894, 1026, 1037], "ζ = 1/2": [-241, -115, 50, 74, 93, 123, 135, 157, 213, 233, 252, 276, 286, 289, 292, 301, 332, 337, 342, 354, 387, 409, 427, 433, 482, 495, 498, 596, 612, 677, 925, 1073, 1087]}}, "density_of_states": {"bin_width_cm-1": 100, "percent_of_modes": [4, 16, 18, 18, 17, 6, 1, 4, 0, 3, 6], "percent_imaginary": 5.7}, "mean_frequency_cm-1": null, "zero_point_energy_meV_per_atom": null, "vibrational_entropy_J_per_K_mol_atoms": null, "isochoric_heat_capacity_J_per_K_mol_atoms": null}, "ground_state": {"method": "r²SCAN", "program": "our DFT code", "energy_above_hull_meV_per_atom": 74, "magnetic_order": "none"}, "notes_on_the_results": {"notes": ["With so small a gap the electrons are smeared by 0.15 eV, as a metal's are, which can put some of them across it.", "The band gap in r²SCAN is too small for Born charges, so the LO–TO splitting is left out near Γ, and the top of each band of modes may be too low. So may the highest frequency, and any gap between the bands may be too wide or not be real.", "There are imaginary modes at 14 of the 14 wavevectors that were calculated. The lowest calculated mode is 474i cm⁻¹ at Γ. It has 64% of its kinetic energy on O and 36% on Mo, and moves the atoms mostly along c. O moves furthest. So the crystal would distort at 0 K.", "The sums over the modes don't count as values, since they need every mode to be real. With every imaginary mode, which is 5.7% of all, taken as a real one of the same size, the sums over the zone give a mean frequency of 391 cm⁻¹, a zero-point energy of 72.7 meV per atom, and at 298 K an entropy of 18.5 and a heat capacity of 18.5 J/(K·mol of atoms).", "The remaining notes are on the crystal's structure and ground state.", "Another structure of this formula, one from the Materials Project in space group Cm, lies 48 meV per atom below the crystal.", "In r²SCAN, a gap as narrow as this crystal's is often half the real one, or less."]}, "run_times": {"this_property": ["Our DFT code, r²SCAN single point, 211 runs: from 16 s (11 atoms, 768 k-points) to 4.9 min (44 atoms, 192 k-points) on 16 vCPUs (AMD EPYC), summing to 6.7 h.", "phonopy, phonon spectrum and thermal properties from given force constants (11 atoms): 3 s on 4 vCPUs (Intel Xeon).", "phonopy, phonon density of states from given force constants (11 atoms): 2 s on 4 vCPUs (Intel Xeon).", "phonopy, phonon dispersion from given force constants (11 atoms): 1 s on 4 vCPUs (Intel Xeon).", "Together these used 107 vCPU-hours."]}}